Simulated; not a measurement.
{"formula": "Ba2LaInSe4", "space_group": "P2/m", "property": "band gap", "method": {"name": "HSE06, without phonons or spin–orbit coupling, but for the values that name the coupling", "program": "dft", "known_error": "In our tests on 27 semiconductors to which it gave under 1 eV, HSE06 missed the measured gap by 0.2 eV on average."}, "notes": ["HSE06's band edges were sought on its k-mesh, at points where the ground state's bands lie at or near their edges, and where its own levels pointed to a narrower gap. So a place that symmetry doesn't fix is usually taken from those bands, and is only rough.", "Coordinates of k are in the reciprocal axes of the conventional cell."], "structure": {"cell": {"a": 7.658, "b": 4.544, "c": 8.048, "beta": 108.99}, "sites": [["Ba", "1a", 0, 0, 0], ["Ba", "1f", 0, 0.5, 0.5], ["La", "1e", 0.5, 0.5, 0], ["In", "1g", 0.5, 0, 0.5], ["Se", "2m", 0.2703, 0, 0.7685], ["Se", "2n", 0.264, 0.5, 0.2341]], "relaxed_in": "r²SCAN+rVV10", "starting_structure": "a calculated one from the Alexandria database"}, "values": {"band_gap_eV": 0.52, "gap_type": "indirect", "valence_top_at": "zone-boundary point k = (0, 0, 0.5)", "conduction_bottom_at": "Γ", "least_direct_gap_eV": 1.19, "least_direct_gap_at": "near k = (0.18, 0, −0.41)", "band_gap_with_spin_orbit_eV": 0.51}, "ground_state": {"method": "r²SCAN+rVV10", "program": "dft", "energy_above_hull_meV_per_atom": 115, "band_gap_eV": 0.22, "magnetic_order": "none"}, "notes_on_the_results": {"notes": ["The gap with spin–orbit coupling is HSE06's, less the 0.01 eV that the coupling takes from the gap in r²SCAN on this structure."]}, "run_times": {"this_property": ["HSE06 single point with band energies (8 atoms, 54 k-points, bands at 5 k-points): 21 s on 16 vCPUs (AMD EPYC).", "r²SCAN single point, 2 runs (8 atoms): 8 s (36 k-points) and 15 s (144 k-points) on 4 vCPUs (AMD EPYC).", "r²SCAN single point with band energies (8 atoms, 96 k-points, bands at 163 k-points): 15 s on 16 vCPUs (Intel Xeon).", "r²SCAN single point with band energies, 2 runs (8 atoms, 96 k-points): 16 s (bands at 11 k-points) and 21 s (bands at 42 k-points) on 4 vCPUs (AMD EPYC).", "r²SCAN+SOC single point with band energies (8 atoms, 54 k-points, with a search for the band edges over many further k-points): 16 s on 16 vCPUs (AMD EPYC).", "Together these used 18 vCPU-minutes.", "Of these, the runs added for a study of the band edges with spin–orbit coupling (methods run: r²SCAN, r²SCAN+SOC) used 12 vCPU-minutes.", "A calculation may also rest on runs that weren't added for it."]}}